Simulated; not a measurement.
{"material": "amorphous SiO₂/largely crystalline HfO₂ with an oxide layer of Tm, at 10.9×10¹⁴ cations/cm²", "family": "thinner and thicker dipole layers between amorphous silica and largely crystalline hafnia", "design": {"dopant": "Tm", "codopant": null, "share": 50, "cations": 12}, "added_cations_1e14_per_cm2": {"Tm": 10.88}, "method": "Learned potentials made this structure. NEP89 quenched the two films, and PET-MAD relaxed them, and then, with every mass set to 25 u, melted the middle of the stack at 5000 K, held it at 3200 K for 4.5 ps, cooled it to 1400 K in 9 ps and then to 100 K, and relaxed it. r²SCAN in our DFT code at 500 eV (PAW, Γ point, dipole correction) then relaxed it for up to 12 steps, towards 0.12 eV/Å. Atoms tagged 0 stayed where the potentials put them, and those tagged 2 moved as one body. The undoped stacks' and crystalline oxides' values were calculated beforehand in our DFT code, with the same PAW files. A threshold shift is the vacuum step of a blank, which is the same stack with a layer of HfO₂, less this stack's. The learned potential is poor for open 4f shells, so it melted Lu in place of Tm, and only the DFT relaxation tells the two apart. There Tm is trivalent, with its 4f electrons held in the core, so their levels are left out of the gap. The blank's layer has as many cations as this one. What HSE06 adds to the blank is taken from a blank with eight. No cell was tested for whether bonds still join the silica to the hafnia.", "check_against_measurements": "At this dose the method failed its check. With La, Al and Y, mean shifts from the blank were 0.37 V off, where predicting no shift gives 0.29, though the three came out in the measured order. From the stack with no layer, which wasn't the check's zero, they were 0.20 V off. The measured values were interpolated or scaled from other doses, and the other elements and quantities are unchecked at this one. No measured shift was compared for Tm.", "limits": "There is no silicon channel, gate metal or fixed charge, and the layer was put at the interface by hand. The potentials have no explicit long-range electrostatics. PET-MAD's energies favour large dipoles more than r²SCAN's do, so it probably exaggerates differences between layers. The slab's free faces can set its gap. The melt's height is fixed by an assumed volume for each oxide, which the added thickness mostly repeats.", "note": "This is one small glass. Its step scatters from glass to glass by 0.6 to 1.2 V, depending on the layer, so only the mean of many is a prediction. A state's shares are as our DFT code divides it among the atoms, and another division would give other shares.", "caution": "Some of these results are doubtful; see the notes after them.", "zero_of_the_shifts": "The blank only adds HfO₂ to HfO₂, which should shift nothing, yet its vacuum step lies 0.41 ± 0.05 V from that of the stack with no layer, for an unknown cause. So the zero of these shifts is unsure by about that much, and those from the blank were mostly more negative than the measured ones. This layer's mean shift is negative from the blank and positive from the stack with no layer, so the calculation doesn't show which way it moves a threshold.", "threshold_shift_of_all_cells_V": {"mean": -0.392, "standard_error": 0.08, "cells": 128, "mean_from_the_stack_with_no_layer": 0.018}, "r2SCAN": {"vacuum_step_hafnia_less_silica_eV": -1.971, "slab_gap_eV": 3.805, "highest_filled_state_shares": {"Si": 0.04, "O": 0.95, "Hf": 0.0, "Tm": 0.01}, "lowest_empty_state_shares": {"Si": 0.0, "O": 0.4, "Hf": 0.6, "Tm": 0.0}, "threshold_shift_V": 0.358, "largest_force_left_eV_per_angstrom": 0.326, "dopants": {"Tm": {"effective_coordination_number": 5.54, "oxygen_bond_angstrom": 2.22, "share_of_its_oxygens_on_Si": 0.35, "share_of_its_oxygens_on_Hf": 0.57}}, "Si_O_Si_bridges": 42, "oxygens_on_one_Si": 12, "O_O_bonds": 0}, "structure_from_the_learned_potentials": {"cell_angstrom": [10.5, 10.5, 30.0], "elements": "Si O Si O O Si Si O Si O O O O Si O Si O O O O Si O Si O O Si Si Si O O O O Si O O Si O O O Si O O O Si O Si O O O O O O O Si Si O O O O O O O Si Si Si O Si O O Si O O Hf Hf Hf Hf Hf O O O Hf Hf O Hf Hf O O O O O O Hf O O O O O O Hf Hf O Hf O O O O O O Hf O O O Hf O Hf O Hf Hf O O O O O Hf O Hf O O O O O Hf Hf O Hf Hf O O O O O O O O O O O O Tm O Tm O O O O Tm O Tm O O O Tm Tm Tm Tm Tm O O Tm O Tm Tm O O", "tags": "111100101001000000000101111000010101001010100010101100110001111111110011222122222111221121121212111112121112121222121121221212121221122121112122111111111111111111111111111111", "positions_angstrom": [[7.173, 4.767, 8.984], [2.572, 2.106, 12.728], [1.059, 8.126, 15.853], [0.769, 9.73, 15.961], [0.617, 8.298, 5.638], [5.634, 7.336, 8.319], [5.154, 2.924, 10.753], [6.863, 6.361, 8.768], [9.956, 8.195, 11.34], [8.092, 10.269, 7.714], [0.619, 5.64, 5.774], [5.034, 8.011, 9.68], [3.835, 1.949, 5.148], [0.667, 4.243, 6.604], [4.625, 6.351, 7.493], [8.202, 0.136, 6.12], [4.425, 3.103, 7.389], [7.179, 9.641, 5.308], [0.771, 4.534, 8.202], [8.822, 2.155, 8.348], [4.677, 1.736, 8.228], [6.13, 3.857, 9.826], [8.435, 2.931, 6.982], [2.194, 8.86, 9.565], [5.641, 1.768, 11.792], [3.43, 5.333, 11.614], [1.36, 1.927, 11.645], [1.352, 7.004, 6.234], [7.817, 1.752, 5.997], [5.42, 7.312, 5.146], [9.778, 3.491, 6.282], [10.133, 8.289, 9.678], [3.579, 0.453, 5.791], [3.544, 9.363, 11.661], [2.006, 3.444, 6.171], [2.004, 9.361, 11.087], [9.753, 10.49, 5.639], [1.272, 7.04, 7.867], [4.265, 6.825, 11.883], [5.799, 8.831, 5.713], [1.434, 0.365, 11.203], [2.869, 7.014, 5.685], [8.891, 4.319, 12.484], [7.788, 0.97, 8.763], [6.238, 1.427, 8.552], [0.658, 9.84, 6.136], [8.483, 4.811, 9.91], [2.009, 0.063, 5.581], [0.321, 5.092, 10.792], [0.725, 9.852, 7.745], [7.979, 0.575, 10.27], [6.348, 0.949, 17.11], [3.978, 0.544, 7.369], [3.627, 3.347, 5.994], [9.294, 5.259, 11.221], [9.195, 9.326, 12.126], [5.976, 8.555, 7.306], [4.214, 4.76, 5.395], [7.401, 4.099, 7.505], [2.568, 5.277, 12.965], [5.962, 9.018, 12.077], [4.129, 2.118, 9.726], [9.194, 2.895, 13.192], [1.322, 4.398, 9.756], [4.81, 8.297, 11.254], [1.443, 2.857, 10.306], [0.897, 8.476, 8.672], [8.997, 1.314, 16.998], [4.566, 9.791, 5.23], [4.319, 6.324, 5.89], [10.042, 7.511, 15.934], [2.709, 5.218, 10.141], [6.923, 4.407, 23.322], [9.511, 2.654, 24.42], [4.26, 9.656, 24.413], [7.854, 0.858, 18.786], [9.513, 9.653, 24.418], [8.364, 0.907, 24.846], [5.514, 6.155, 22.837], [2.792, 6.156, 23.033], [1.677, 4.407, 23.324], [10.466, 6.283, 20.723], [1.504, 4.366, 21.218], [5.474, 2.609, 20.736], [9.51, 6.152, 24.42], [5.554, 4.41, 24.797], [1.068, 4.493, 16.088], [9.352, 8.055, 20.805], [0.304, 7.909, 24.786], [1.734, 7.512, 17.204], [6.782, 4.434, 21.124], [1.677, 7.907, 23.317], [3.813, 6.358, 19.644], [8.362, 4.407, 24.848], [9.141, 6.291, 19.008], [0.303, 4.402, 24.794], [1.046, 8.287, 11.824], [1.37, 0.938, 21.18], [2.804, 0.775, 19.53], [8.026, 4.495, 19.224], [4.191, 0.96, 21.055], [6.926, 7.902, 23.318], [7.503, 10.27, 14.986], [2.79, 2.659, 23.036], [6.575, 9.848, 19.162], [6.734, 0.941, 21.18], [4.156, 5.119, 15.067], [0.265, 2.649, 22.838], [0.25, 2.71, 20.725], [8.044, 6.153, 23.026], [6.328, 7.861, 21.025], [5.511, 2.665, 22.837], [6.927, 0.907, 23.319], [2.79, 9.657, 23.025], [10.392, 9.806, 20.518], [5.553, 0.908, 24.785], [10.497, 2.845, 16.473], [5.421, 9.816, 20.776], [8.364, 7.9, 24.846], [1.998, 7.836, 14.615], [8.039, 2.658, 23.032], [3.113, 7.91, 24.844], [6.945, 2.713, 19.162], [4.26, 2.658, 24.423], [1.381, 7.818, 21.106], [1.674, 0.906, 23.319], [5.079, 7.356, 15.987], [3.113, 0.905, 24.844], [1.246, 5.836, 19.164], [0.262, 9.658, 22.833], [5.554, 7.907, 24.79], [5.25, 5.45, 16.692], [2.851, 4.4, 19.507], [3.113, 4.41, 24.854], [4.262, 6.157, 24.422], [5.433, 5.989, 20.699], [5.513, 9.652, 22.83], [1.312, 9.836, 19.168], [7.494, 8.335, 17.06], [9.454, 4.317, 20.649], [0.269, 6.152, 22.84], [3.832, 4.494, 17.657], [0.304, 0.902, 24.792], [8.036, 9.654, 23.036], [9.402, 1.22, 20.217], [4.241, 9.775, 14.636], [4.251, 4.294, 20.978], [4.067, 2.536, 19.218], [4.274, 0.81, 13.091], [3.836, 9.397, 19.668], [2.639, 3.676, 14.526], [9.164, 6.803, 11.649], [10.496, 2.248, 12.475], [1.48, 1.992, 15.524], [9.374, 3.103, 14.834], [5.9, 9.408, 16.152], [3.405, 0.632, 17.559], [2.618, 0.269, 15.72], [4.142, 2.007, 14.996], [4.455, 4.078, 11.674], [9.148, 9.674, 18.712], [7.788, 7.992, 19.14], [7.481, 1.934, 15.491], [9.076, 9.509, 16.34], [0.081, 5.909, 17.334], [7.557, 0.02, 12.164], [6.468, 5.844, 18.848], [6.322, 3.776, 16.362], [2.419, 7.896, 19.189], [9.341, 4.022, 17.742], [4.743, 2.371, 17.157], [3.812, 7.06, 14.225], [7.94, 1.893, 13.269], [1.467, 2.693, 19.094]]}, "structure_after_r2SCAN": {"cell_angstrom": [10.5, 10.5, 30.0], "elements": "Si O Si O O Si Si O Si O O O O Si O Si O O O O Si O Si O O Si Si Si O O O O Si O O Si O O O Si O O O Si O Si O O O O O O O Si Si O O O O O O O Si Si Si O Si O O Si O O Hf Hf Hf Hf Hf O O O Hf Hf O Hf Hf O O O O O O Hf O O O O O O Hf Hf O Hf O O O O O O Hf O O O Hf O Hf O Hf Hf O O O O O Hf O Hf O O O O O Hf Hf O Hf Hf O O O O O O O O O O O O Tm O Tm O O O O Tm O Tm O O O Tm Tm Tm Tm Tm O O Tm O Tm Tm O O", "tags": "111100101001000000000101111000010101001010100010101100110001111111110011222122222111221121121212111112121112121222121121221212121221122121112122111111111111111111111111111111", "positions_angstrom": [[7.186, 4.773, 8.976], [2.736, 1.924, 12.466], [0.923, 8.001, 15.434], [0.607, 9.548, 15.835], [0.617, 8.298, 5.638], [5.634, 7.336, 8.319], [5.181, 2.935, 10.737], [6.863, 6.361, 8.768], [9.968, 8.169, 11.307], [8.092, 10.269, 7.714], [0.619, 5.64, 5.774], [4.992, 8.024, 9.632], [3.835, 1.949, 5.148], [0.667, 4.243, 6.604], [4.625, 6.351, 7.493], [8.202, 0.136, 6.12], [4.425, 3.103, 7.389], [7.179, 9.641, 5.308], [0.771, 4.534, 8.202], [8.822, 2.155, 8.348], [4.677, 1.736, 8.228], [6.125, 3.892, 9.814], [8.435, 2.931, 6.982], [2.217, 8.808, 9.49], [5.76, 1.795, 11.726], [3.435, 5.332, 11.548], [1.458, 1.863, 11.464], [1.352, 7.004, 6.234], [7.817, 1.752, 5.997], [5.42, 7.312, 5.146], [9.778, 3.491, 6.282], [10.118, 8.323, 9.654], [3.579, 0.453, 5.791], [3.496, 9.347, 11.575], [2.006, 3.444, 6.171], [1.97, 9.322, 10.986], [9.753, 10.49, 5.639], [1.272, 7.04, 7.867], [4.287, 6.824, 11.82], [5.799, 8.831, 5.713], [1.34, 0.301, 11.031], [2.869, 7.014, 5.685], [9.003, 4.34, 12.452], [7.788, 0.97, 8.763], [6.238, 1.427, 8.552], [0.658, 9.84, 6.136], [8.519, 4.786, 9.87], [2.009, 0.063, 5.581], [0.384, 5.088, 10.75], [0.725, 9.852, 7.745], [8.05, 0.519, 10.237], [6.408, 0.767, 16.741], [3.978, 0.544, 7.369], [3.627, 3.347, 5.994], [9.352, 5.246, 11.159], [9.267, 9.263, 12.21], [5.976, 8.555, 7.306], [4.214, 4.76, 5.395], [7.401, 4.099, 7.505], [2.498, 5.293, 12.846], [5.9, 9.139, 11.932], [4.147, 2.109, 9.733], [9.359, 2.892, 13.076], [1.374, 4.392, 9.708], [4.771, 8.306, 11.187], [1.518, 2.831, 10.162], [0.883, 8.468, 8.642], [9.019, 1.023, 16.661], [4.566, 9.791, 5.23], [4.319, 6.324, 5.89], [9.978, 7.295, 15.279], [2.767, 5.214, 10.058], [6.88, 4.048, 22.732], [9.468, 2.294, 23.83], [4.217, 9.297, 23.823], [7.752, 0.518, 18.36], [9.47, 9.294, 23.828], [8.321, 0.548, 24.256], [5.471, 5.795, 22.247], [2.749, 5.796, 22.443], [1.634, 4.048, 22.734], [10.371, 5.937, 20.143], [1.463, 3.959, 20.621], [5.334, 2.264, 20.179], [9.467, 5.793, 23.83], [5.511, 4.05, 24.207], [1.184, 4.156, 15.831], [9.285, 7.688, 20.266], [0.261, 7.549, 24.196], [1.625, 7.122, 16.596], [6.704, 4.123, 20.578], [1.634, 7.548, 22.726], [3.752, 5.974, 19.031], [8.319, 4.048, 24.258], [9.063, 5.96, 18.432], [0.26, 4.043, 24.204], [1.066, 8.221, 11.74], [1.356, 0.626, 20.573], [2.788, 0.28, 18.993], [7.934, 4.158, 18.627], [4.181, 0.556, 20.492], [6.883, 7.542, 22.728], [7.341, 10.239, 14.541], [2.746, 2.299, 22.446], [6.389, 9.457, 18.478], [6.709, 0.542, 20.544], [4.267, 5.002, 14.683], [0.222, 2.29, 22.248], [0.151, 2.361, 20.135], [8.001, 5.793, 22.436], [6.306, 7.508, 20.47], [5.468, 2.305, 22.247], [6.884, 0.547, 22.728], [2.746, 9.298, 22.435], [10.311, 9.446, 19.96], [5.51, 0.549, 24.195], [10.693, 2.451, 16.352], [5.391, 9.418, 20.196], [8.32, 7.54, 24.256], [2.021, 8.214, 14.289], [7.996, 2.299, 22.442], [3.07, 7.551, 24.253], [6.788, 2.407, 18.69], [4.217, 2.299, 23.833], [1.328, 7.43, 20.538], [1.631, 0.547, 22.729], [4.808, 7.217, 16.014], [3.07, 0.546, 24.254], [1.141, 5.509, 18.582], [0.219, 9.298, 22.243], [5.511, 7.548, 24.199], [5.187, 5.243, 16.387], [2.743, 4.085, 18.928], [3.07, 4.051, 24.264], [4.219, 5.798, 23.832], [5.366, 5.641, 20.143], [5.47, 9.293, 22.24], [1.241, 9.436, 18.621], [7.459, 8.045, 16.459], [9.372, 3.967, 20.068], [0.226, 5.792, 22.249], [3.779, 4.093, 17.136], [0.26, 0.542, 24.202], [7.993, 9.294, 22.446], [9.338, 0.865, 19.773], [4.336, 9.428, 14.338], [4.181, 3.962, 20.393], [3.782, 2.165, 18.748], [4.454, 0.594, 12.85], [3.737, 8.947, 19.238], [2.708, 3.481, 14.249], [9.161, 6.787, 11.57], [10.687, 2.312, 12.366], [1.527, 1.691, 15.153], [9.516, 2.986, 14.696], [5.746, 9.261, 15.994], [3.544, 0.116, 17.058], [2.54, -0.127, 15.229], [4.181, 1.75, 14.701], [4.45, 4.071, 11.67], [9.017, 9.353, 18.275], [7.711, 7.636, 18.554], [7.584, 1.914, 15.218], [8.927, 9.31, 15.714], [-0.066, 5.599, 16.691], [7.623, -0.012, 12.156], [6.413, 5.578, 18.329], [6.356, 3.601, 16.116], [2.328, 7.488, 18.591], [9.238, 3.703, 17.223], [4.735, 2.079, 16.751], [3.752, 7.061, 14.104], [8.104, 1.9, 13.047], [1.16, 2.398, 18.337]]}, "notes_on_the_results": {"known_limit": "Where our DFT code holds a lanthanide's 4f shell in the core, it uses pslibrary's PAW files with an added f projector. That projector was set by agreement with VASP, so a repeat in VASP isn't wholly independent. "}, "run_times": ["melt and quench of 2 cells with the learned potential PET-MAD, 64 runs (174 atoms): 3,238 to 5,021 s each on 4 vCPUs (AMD EPYC).", "r²SCAN relaxation in our DFT code, 128 runs (174 atoms): 156 to 1,093 s each on 16 vCPUs (AMD EPYC, Intel Xeon).", "HSE06 single point in our DFT code, 4 runs (174 atoms): 609 to 1,750 s each on 16 vCPUs (AMD EPYC, Intel Xeon)."]}